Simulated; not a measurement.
{"material": "GaN with Sc on 50% of the cation sites, as a (0001) film at 0% biaxial strain", "wanted": "its permittivity, stiffness and piezoelectric constants", "series": ["GaN with n Sc on cation sites, in a cell of 48 formula units, as a film at 0% strain: the number n changes", "GaN with 24 Sc on cation sites, in a cell of 48 formula units, as a film: the strain changes"], "method": "Plane-wave PAW DFT in our DFT code, at 0 K, in a neutral periodic cell of 48 formula units, Ga24Sc24N48, with a smooth cutoff centred at 570 eV (510 in HSE06). Structures were searched with the learned potential PET-MAD, and relaxed on the forces of r²SCAN+rVV10. The cations are in one fixed quasi-random arrangement. The film is a bulk cell with no surfaces, whose plane is held at this strain from the same composition's stress-free wurtzite phase (positive is tensile). Its height is free. Values in r²SCAN, PBEsol and LDA are each relaxed again in that functional, on its own lattice. Gaps are between the last filled and the first empty level on four k-points that include Γ, after a search for lower electronic states, and HSE06's are on the r²SCAN+rVV10 structures. Optical permittivities and Born charges are by perturbation theory, on k-points that our DFT code refines. The ions' harmonic response, the stiffness and the Berry phases are by finite differences on a shifted 2×2×2 k-mesh.", "definitions": "Permittivities are relative and at fixed strain, stiffnesses are at fixed field, and piezoelectric constants are the proper ones. All are those of one domain, with no part from moving walls, hopping defects or a change of phase. Axis 3 is c, from a cation to the anion that it bonds along c, and the tensors are averaged about it. d33f = e33/C33 and e31f = e31 − e33·C13/C33 are a clamped film's, kt² = e33²/(e33² + ε₀·ε33·C33), and the sound speed is the longitudinal one at open circuit. Stiffnesses are the slopes of the stress in the strained state, and C13 is that of σ3. The effective polar frequency is that at which one vibration with all the Born charges' strength would give the ions' part of the permittivity. The shifts are means along axis 3, for a field or a strain along it, and linearity is tested only there. Coordinations are Hoppe's effective ones.", "known_errors": ["Mean errors of r²SCAN+rVV10 against measurements at room temperature, with marks that were set beforehand: undoped wurtzites' stiffness, 5% on 15 values (mark 10%); undoped wurtzites' piezoelectric constants, 17% on 6 values (mark 20%); undoped wurtzites' static permittivity, 8% on 5 values (mark 15%); d33 in wurtzite alloys other than AlScN, 57% on 4 values (mark 30%), which misses; their gain in d33, 37% on 6 changes with doping (mark 50%); wurtzites' optical permittivity, 12% on 11 values (mark 10%) and 37% on 5 changes with doping (mark 50%), which misses.", "For GaN alone, the sizes were off by these amounts: static permittivity +0 to +1% (2 values); stiffness −2 to +5% (5 values); optical permittivity +1% (1 value).", "Most alloys' measured values are films' or resonators', and laboratories differ by up to about half, so that error may not all be the method's. Strained films, GaN's piezoelectric constants and hosts other than AlN, GaN and ZnO weren't checked against measurements.", "Against denser k-meshes, in three alloys, the semilocal permittivities, stiffnesses and e33 moved by 0.2% at most, and the shears' e by under 2%.", "In 8 polar cells VASP, along our DFT code's patterns of shifts, differed on average by 12.6% in the ions' part of ε33, 1.2% in e33 and 0.3% in C33.", "In 12 nitride alloys, the standard deviation between two or three quasi-random arrangements was 0 to 8% in e33, 1 to 12% in d33f and 0 to 5% in ε33."], "phases": {"wurtzite": {"static_permittivity_33": {"r²SCAN+rVV10": 15.6, "r²SCAN": 15.33, "PBEsol": 16.47, "LDA": 16.61}, "static_permittivity_11": {"r²SCAN+rVV10": 11.09, "r²SCAN": 11.15, "PBEsol": 11.73, "LDA": 11.5}, "optical_permittivity_33": {"r²SCAN+rVV10": 6.13, "r²SCAN": 6.1, "PBEsol": 6.72, "LDA": 6.68}, "optical_permittivity_11": {"r²SCAN+rVV10": 5.89, "r²SCAN": 5.86, "PBEsol": 6.39, "LDA": 6.38}, "e33_C_per_m2": {"r²SCAN+rVV10": 2.75, "r²SCAN": 2.52, "PBEsol": 2.76, "LDA": 3.08}, "e31_C_per_m2": {"r²SCAN+rVV10": -0.62, "r²SCAN": -0.57, "PBEsol": -0.61, "LDA": -0.67}, "e15_C_per_m2": {"r²SCAN+rVV10": -0.19, "r²SCAN": -0.17, "PBEsol": -0.19, "LDA": -0.21}, "d33f_pm_per_V": {"r²SCAN+rVV10": 18.4, "r²SCAN": 16.06, "PBEsol": 19.7, "LDA": 22.34}, "e31f_C_per_m2": {"r²SCAN+rVV10": -3.03, "r²SCAN": -2.62, "PBEsol": -3.1, "LDA": -3.72}, "thickness_coupling_kt2_percent": {"r²SCAN+rVV10": 26.8, "r²SCAN": 23.0, "PBEsol": 27.1, "LDA": 31.9}, "C33_GPa": {"r²SCAN+rVV10": 150, "r²SCAN": 157, "PBEsol": 140, "LDA": 138}, "C11_GPa": {"r²SCAN+rVV10": 266, "r²SCAN": 264, "PBEsol": 255, "LDA": 270}, "C12_GPa": {"r²SCAN+rVV10": 151, "r²SCAN": 145, "PBEsol": 146, "LDA": 160}, "C13_GPa": {"r²SCAN+rVV10": 131, "r²SCAN": 127, "PBEsol": 126, "LDA": 136}, "C44_GPa": {"r²SCAN+rVV10": 83, "r²SCAN": 81, "PBEsol": 78, "LDA": 83}, "sound_speed_along_c_km_per_s": {"r²SCAN+rVV10": 6.6, "r²SCAN": 6.62, "PBEsol": 6.39, "LDA": 6.46}, "gap_eV": {"r²SCAN+rVV10": 3.07, "r²SCAN": 3.11, "PBEsol": 2.63, "LDA": 2.74, "HSE06": 3.85}, "lattice_constants_A": {"r²SCAN+rVV10": [3.383, 5.098], "r²SCAN": [3.383, 5.137], "PBEsol": [3.38, 5.09], "LDA": [3.358, 5.006]}, "what_explains_them_in_r²SCAN+rVV10": {"c_over_a": 1.507, "mean_u": 0.3997, "least_and_most_buckling_of_a_column_A": [0.4, 0.6], "volume_per_cation_site_A3": 25.26, "density_g_per_cm3": 4.69, "by_element": {"Ga": {"coordination": 4.0, "bond_A": 1.966, "bader_charge_e": 1.64, "born_charge_11_33_e": [2.77, 2.86], "shift_against_N_pm_per_MV_per_cm": 0.32, "shift_against_N_pm_per_percent_of_strain": 1.0}, "Sc": {"coordination": 4.0, "bond_A": 2.087, "bader_charge_e": 1.89, "born_charge_11_33_e": [3.06, 3.33], "shift_against_N_pm_per_MV_per_cm": 0.51, "shift_against_N_pm_per_percent_of_strain": 2.5}, "N": {"coordination": 3.9, "bond_A": 2.018, "bader_charge_e": -1.76, "born_charge_11_33_e": [-2.91, -3.09]}}, "mean_stress_in_the_plane_GPa": 0.0, "effective_polar_frequency_11_33_per_cm": [536, 423], "ions'_part_of_the_permittivity_33": {"linear": 9.47, "between fields of ±1 MV/cm": 9.47}, "with_the_ions_clamped": {"e33_C_per_m2": -0.77, "C33_GPa": 315}, "ions'_part_of_e33_C_per_m2": {"linear": 3.53, "between strains of ±0.5%": 3.53}}}}, "changes": {"from": "GaN with Sc on 50% of the cation sites, stress-free", "the wurtzite phase's static permittivity along c": {"r²SCAN+rVV10": 0.0, "r²SCAN": 0.0, "PBEsol": 0.0, "LDA": 0.01, "methods_agree_on_the_sign": "too close to tell"}, "the wurtzite phase's e33, in C/m²": {"r²SCAN+rVV10": 0.0, "r²SCAN": -0.01, "PBEsol": 0.01, "LDA": 0.01, "methods_agree_on_the_sign": "too close to tell"}, "the wurtzite phase's d33 with its plane clamped, in pm/V": {"r²SCAN+rVV10": 0.0, "r²SCAN": -0.04, "PBEsol": 0.06, "LDA": 0.08, "methods_agree_on_the_sign": "too close to tell"}, "the wurtzite phase's thickness coupling kt², in %": {"r²SCAN+rVV10": 0.0, "r²SCAN": -0.1, "PBEsol": 0.1, "LDA": 0.1, "methods_agree_on_the_sign": "too close to tell"}, "the wurtzite phase's C33, in GPa": {"r²SCAN+rVV10": 0, "r²SCAN": 0, "PBEsol": 0, "LDA": 0, "methods_agree_on_the_sign": "too close to tell"}}, "r²SCAN+rVV10_structure_of_the_wurtzite_phase": {"cell_A": [[10.149, 0.0, 0.0], [0.0, 11.719, 0.0], [0.0, 0.0, 10.196]], "fractional_positions": {"Ga": "0.9947 0.0040 0.0020; 0.1668 0.2429 0.0014; 0.9979 0.0086 0.5041; 0.1537 0.2545 0.5056; 0.9953 0.1740 0.7565; 0.1603 0.4118 0.7566; 0.9933 0.6634 0.2567; 0.9920 0.4934 0.5097; 0.9959 0.6606 0.7488; 0.3372 0.1750 0.2623; 0.5024 0.4120 0.2609; 0.5109 0.2503 0.5086; 0.5107 0.9197 0.2554; 0.5036 0.9215 0.7509; 0.8339 0.2505 0.0015; 0.6710 0.0049 0.5073; 0.8330 0.2501 0.5089; 0.6727 0.1683 0.7560; 0.8307 0.4142 0.7545; 0.6648 0.4938 0.0028; 0.8323 0.9122 0.2614; 0.6776 0.4991 0.5051; 0.8319 0.7410 0.5053; 0.6760 0.6618 0.7589", "Sc": "0.9971 0.1646 0.2460; 0.1603 0.4123 0.2422; 0.9948 0.4961 0.9872; 0.1610 0.7500 0.0020; 0.1597 0.9209 0.2446; 0.1537 0.7506 0.4933; 0.1646 0.9222 0.7500; 0.3368 0.0078 0.0075; 0.4997 0.2535 0.9928; 0.3381 0.0042 0.4830; 0.3306 0.1688 0.7335; 0.5066 0.4194 0.7373; 0.3361 0.4953 0.0004; 0.5015 0.7513 0.9860; 0.3360 0.6683 0.2543; 0.3277 0.4911 0.4920; 0.5125 0.7525 0.5065; 0.3276 0.6650 0.7405; 0.6767 0.9995 0.9929; 0.6654 0.1640 0.2491; 0.8288 0.4181 0.2499; 0.8399 0.7525 0.9949; 0.6681 0.6666 0.2418; 0.8377 0.9180 0.7311", "N": "0.9830 0.9958 0.1940; 0.1754 0.2388 0.1935; 0.9943 0.1693 0.4499; 0.1474 0.4122 0.4457; 0.0027 0.0179 0.6941; 0.1504 0.2560 0.6958; 0.9981 0.1685 0.9509; 0.1661 0.4033 0.9524; 0.9945 0.5080 0.1895; 0.1571 0.7454 0.2131; 0.9858 0.6538 0.4493; 0.1546 0.9252 0.4494; 0.9972 0.4952 0.7060; 0.1514 0.7495 0.6996; 0.0008 0.6642 0.9379; 0.1615 0.9257 0.9624; 0.3456 0.0085 0.2204; 0.4934 0.2540 0.2006; 0.3329 0.1852 0.4603; 0.5154 0.4126 0.4583; 0.3416 0.9940 0.6911; 0.5133 0.2460 0.7016; 0.3261 0.1715 0.9368; 0.5074 0.4216 0.9387; 0.3402 0.4941 0.2138; 0.4994 0.7613 0.1966; 0.3355 0.6684 0.4637; 0.5182 0.9223 0.4474; 0.3201 0.4911 0.6982; 0.5135 0.7515 0.7143; 0.3288 0.6648 0.9487; 0.5017 0.9229 0.9415; 0.6738 0.9906 0.1987; 0.8314 0.2515 0.1916; 0.6715 0.1667 0.4540; 0.8333 0.4112 0.4550; 0.6624 0.0074 0.7008; 0.8320 0.2518 0.7009; 0.6758 0.1709 0.9494; 0.8212 0.4090 0.9464; 0.6534 0.4940 0.1938; 0.8421 0.7542 0.2004; 0.6756 0.6589 0.4462; 0.8352 0.9147 0.4605; 0.6814 0.5054 0.6954; 0.8345 0.7391 0.6982; 0.6733 0.6552 0.9535; 0.8468 0.9205 0.9325"}}, "run_times": ["one phase's search with PET-MAD, and its r²SCAN+rVV10 relaxations in our DFT code (96 atoms): 161 s on 4 vCPUs (AMD EPYC).", "one phase's search with PET-MAD, and its r²SCAN+rVV10 relaxations in our DFT code (96 atoms): 159 s on 8 vCPUs (AMD EPYC).", "one phase's r²SCAN+rVV10 relaxations in our DFT code as a clamped film, with starts and steps from PET-MAD (96 atoms): 164 s on 8 vCPUs (AMD EPYC).", "r²SCAN+rVV10 relaxations and responses to fields and strains, for 1 phase, in our DFT code (96 atoms): 137 s on one H200.", "the phases relaxed again in r²SCAN, in our DFT code, with steps from PET-MAD (96 atoms): 115 s on 8 vCPUs (AMD EPYC).", "r²SCAN relaxations and responses to fields and strains, for 1 phase, in our DFT code (96 atoms): 82 s on one H200.", "the phases relaxed again in PBEsol, in our DFT code, with steps from PET-MAD (96 atoms): 79 s on 8 vCPUs (AMD EPYC).", "PBEsol relaxations and responses to fields and strains, for 1 phase, in our DFT code (96 atoms): 73 s on one H200.", "the phases relaxed again in LDA, in our DFT code, with steps from PET-MAD (96 atoms): 147 s on 8 vCPUs (AMD EPYC).", "LDA relaxations and responses to fields and strains, for 1 phase, in our DFT code (96 atoms): 63 s on one H200.", "HSE06 single points in our DFT code, with a search for lower electronic states (96 atoms): 20 s on one H200."]}